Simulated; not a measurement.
{"formula": "Hf3ZrCo4", "space_group": "R-3m", "property": "electric field gradients and quadrupole couplings", "method": {"name": "r²SCAN", "program": "dft", "known_error": "In our tests on 74 crystals, none a known magnet or with a U, 83 quadrupole couplings lay typically 10% from the measured ones, but small ones can be far off, and in four salts with nearly degenerate d orbitals Fe's Mössbauer splittings were mostly 1.6 to 3 times too large."}, "notes": ["The gradients are for atoms at rest. Vzz is the tensor's principal value of largest size. A coupling is the size of eQVzz/h, for the isotope's tabulated quadrupole moment Q (Stone, IAEA, INDC(NDS)-0833, 2021). A site's number counts its element's sites in the structure's order.", "Spin–orbit coupling is left out, which can move the gradients at and beside Hf. In our tests it moved some heavy elements' by next to nothing, and Bi's in Bi₂Se₃ by over half.", "The gradients are those of the magnetic state, whose order, uneven filling of the orbitals or slight distortion can give a site a gradient or an asymmetry that the structure's symmetry forbids. Where it makes a site's atoms differ, the largest is given. An NQR line leaves out the hyperfine field of that order, which would split it.", "The remaining notes are on the crystal's structure and ground state.", "r²SCAN puts the magnetic metals Cr, Fe and Co too low in energy beside many of their compounds, so one that has been made can seem unstable, most of all where that element is among its competing phases.", "r²SCAN can give a metal moments that are too large, or that the real one lacks, and can choose the wrong order."], "caution": "Some of these results are doubtful; see the notes after them.", "values": {"sites": {"Hf1": {"Vzz_1e21_V_per_m2": 0.36, "asymmetry": 0.0, "isotope": "177Hf", "quadrupole_coupling_size_MHz": 29.0, "highest_NQR_line_MHz": 6.21}, "Hf2": {"Vzz_1e21_V_per_m2": 0.1, "asymmetry": 0.0, "isotope": "177Hf", "quadrupole_coupling_size_MHz": 8.03, "highest_NQR_line_MHz": 1.72}, "Zr": {"Vzz_1e21_V_per_m2": -0.19, "asymmetry": 0.0, "isotope": "91Zr", "quadrupole_coupling_size_MHz": 0.824, "highest_NQR_line_MHz": 0.247}, "Co1": {"Vzz_1e21_V_per_m2": -0.14, "asymmetry": 0.0, "Vzz_axis": "along c (towards a neighbouring Hf)", "isotope": "59Co", "quadrupole_coupling_size_MHz": 1.39, "highest_NQR_line_MHz": 0.297}, "Co2": {"Vzz_1e21_V_per_m2": 0.11, "asymmetry": 0.0, "Vzz_axis": "along c (along its bonds to Hf and Zr)", "isotope": "59Co", "quadrupole_coupling_size_MHz": 1.13, "highest_NQR_line_MHz": 0.243}}}, "structure": {"cell": {"a": 4.493, "c": 22.047}, "sites": [["Hf", "3a", 0, 0, 0], ["Hf", "6c", 0, 0, 0.2506], ["Zr", "3b", 0, 0, 0.5], ["Co", "6c", 0, 0, 0.1243], ["Co", "6c", 0, 0, 0.3744]], "relaxed_in": "r²SCAN", "starting_structure": "a calculated one from the Alexandria database"}, "ground_state": {"method": "r²SCAN", "program": "dft", "energy_above_hull_meV_per_atom": 2, "magnetic_order": "ferromagnetic"}, "notes_on_the_results": {"notes": ["At Co1, a coarser mesh of k-points changes the gradient by 7%.", "By Löwdin's projections, Co1's d orbitals hold 7.76 electrons, and dxy + dx²−y² − (dxz + dyz)/2 − dz² is 0.00, with z along the axis of Vzz; Co2's d orbitals hold 7.76 electrons, and dxy + dx²−y² − (dxz + dyz)/2 − dz² is 0.00, with z along the axis of Vzz. These counts move charge from anions to cations, so they compare only between sites with like neighbours, and to about 0.03 electron. A positive imbalance makes Vzz more positive, but uneven p orbitals, which aren't counted, often outweigh it.", "At Hf1, Hf2 and Zr, a coarser mesh of k-points may change the gradient by up to a quarter, or by 0.04 × 10²¹ V/m² where it is small."]}, "run_times": {"this_property": ["r²SCAN single point with electric field gradients, 2 runs (8 atoms, spin-polarised): 41 s (1,372 k-points) and 70 s (2,916 k-points) on 16 vCPUs (AMD EPYC).", "r²SCAN single point (8 atoms, 864 k-points, spin-polarised): 30 s on 16 vCPUs (AMD EPYC).", "Together these used 38 vCPU-minutes."]}}